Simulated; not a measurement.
{"formula": "CeSb", "space_group": "Fm-3m", "property": "magnetic moments under pressure", "method": {"name": "r²SCAN+rVV10, from cells of slightly less and more volume with the shape and atoms relaxed, at 0 K", "program": "dft", "known_error": "In our tests of r²SCAN on three strongly magnetic metals, the net moment's fall with pressure was within 12% of the measured one in two of them, but three times too small in YFe₂, and in 29 crystals whose d ln m/d ln V was 1 or more, another meta-GGA found no magnetic order in half, and typically differed by a factor of two in the rest."}, "notes": ["The values leave out spin–orbit coupling.", "The remaining notes are on the crystal's structure and ground state.", "r²SCAN leaves the 4f electron of trivalent Ce at the Fermi level, which can make an insulator a metal. A partly filled 4f shell has several states in r²SCAN, and a calculation can end in one that is up to 0.1 eV per atom above the lowest.", "r²SCAN+rVV10 can give a metal moments that are too large, or that the real one lacks, and can choose the wrong order."], "caution": "The crystal's structure or ground state is in some doubt; see the notes after the results.", "structure": {"cell": {"a": 6.451}, "sites": [["Ce", "4a", 0, 0, 0], ["Sb", "4b", 0.5, 0.5, 0.5]], "relaxed_in": "r²SCAN+rVV10", "starting_structure": "a calculated one from the Materials Project"}, "values": {"log_moment_slope_with_log_volume": 0.61, "hydrostatic_bulk_modulus_GPa": 51.8}, "measured": ["The measured bulk modulus is 71.5 ± 3 GPa, from the lattice constant under pressure (quoted by Singh et al., Turkish Journal of Physics, 2008).", "A bulk modulus that is fitted to volumes under pressure depends on how fast the fit lets it rise with pressure, and can be off by several per cent. At room temperature it also tends to lie below its value at 0 K."], "ground_state": {"method": "r²SCAN+rVV10", "program": "dft", "energy_above_hull_meV_per_atom": 0, "magnetic_order": "antiferromagnetic", "kind_of_order_is_decided_in_this_method": false}, "notes_on_the_results": {"notes": ["With 2% less and more volume (steps of 0.02 in ln V), and the shape and atoms relaxed, in the same magnetic order, the pressure changes by +1.07 and −1.00 GPa, which is a bulk modulus of 51.8 GPa.", "The integral of the spin density's size, which is 0.56 μB per atom, changes by −1.27% when squeezed and by +1.18% when stretched, so d ln m/d ln V is 0.61.", "The remaining notes are on the crystal's structure and ground state.", "The magnetic order is undecided, since the lowest states are too close to rank with confidence."]}, "run_times": {"this_property": ["r²SCAN+rVV10 relaxation in a fixed cell, 5 runs (4 atoms, 1,728 k-points, spin-polarised, 1 step): 34 to 45 s each on 16 vCPUs (AMD EPYC), summing to 3.3 min."]}}